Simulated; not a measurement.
{"formula": "RhPt3In2", "space_group": "Pmc2_1", "property": "Bader charges", "method": {"name": "r²SCAN, with Bader's analysis of the density", "program": "our DFT code", "known_error": "In our tests on over 100 crystals, our DFT code's and VASP's mean charges of an element differed by 0.01 e in the median, and by about 0.3 e at most, in perchlorates, where our DFT code's match a calculation with all the electrons."}, "notes": ["Sites are numbered by element in the order of the structure's list, and are given only where an element's atoms differ by 0.05 e or more.", "A Bader charge is not an oxidation state: in a salt it's usually smaller, and in an alloy it also counts how the atoms share the space.", "Our own script averages the atoms' charges, and gives any maximum of the density on a bond between two like atoms of a non-metal or metalloid to those atoms.", "Electrons between the atoms, as in an electride, count as an atom's unless the density has a maximum there.", "The values leave out spin–orbit coupling."], "values": {"mean_charges_e": {"Rh": -0.27, "Pt": -0.55, "In": 0.96}, "charges_of_unlike_sites_e": {"Pt1": -0.53, "Pt2": -0.62, "Pt3": -0.51, "In1": 0.99, "In2": 0.93}, "mean_basin_volumes_Å3": {"Rh": 16.3, "Pt": 18.3, "In": 13.7}}, "structure": {"cell": {"a": 4.091, "b": 8.392, "c": 5.747}, "sites": [["Rh", "2a", 0, 0.0163, 0], ["Pt", "2a", 0, 0.3256, 0.452], ["Pt", "2b", 0.5, 0.1704, 0.7253], ["Pt", "2b", 0.5, 0.488, 0.1838], ["In", "2a", 0, 0.3426, 0.9346], ["In", "2b", 0.5, 0.1507, 0.247]], "relaxed_in": "r²SCAN", "starting_structure": "a calculated one from the Alexandria database"}, "ground_state": {"method": "r²SCAN", "program": "our DFT code", "energy_above_hull_meV_per_atom": 66, "magnetic_order": "none"}, "run_times": {"this_property": ["Our DFT code, r²SCAN single point with Bader charges (12 atoms, 432 k-points): 2.0 min on 4 vCPUs (Intel Xeon)."]}}